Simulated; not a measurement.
{"material": "amorphous SiO₂/largely crystalline HfO₂ with an oxide layer of 50% Ta and 50% W, at 3.6×10¹⁴ cations/cm²", "family": "thinner and thicker dipole layers between amorphous silica and largely crystalline hafnia", "design": {"dopant": "W", "codopant": "Ta", "share": 50, "cations": 4}, "added_cations_1e14_per_cm2": {"Ta": 1.81, "W": 1.81}, "method": "Learned potentials made this structure. NEP89 quenched the two films, and PET-MAD relaxed them, and then, with every mass set to 25 u, melted the middle of the stack at 5000 K, held it at 3200 K for 4.5 ps, cooled it to 1400 K in 9 ps and then to 100 K, and relaxed it. r²SCAN at 500 eV (PAW, Γ point, dipole correction) then relaxed it for up to 12 steps, towards 0.12 eV/Å. Atoms tagged 0 stayed where the potentials put them, and those tagged 2 moved as one body. The undoped stacks' and crystalline oxides' values were calculated beforehand in the DFT code, with the same PAW files. A threshold shift is the vacuum step of a blank, which is the same stack with a layer of HfO₂, less this stack's. The blank's layer has as many cations as this one. What HSE06 adds to the blank is taken from a blank with eight. No cell was tested for whether bonds still join the silica to the hafnia.", "check_against_measurements": "At this dose the method failed its check. With La, Al and Y, mean shifts from the blank were 0.165 V off, where predicting no shift gives 0.166, though the three came out in the measured order. From the stack with no layer, which wasn't the check's zero, they were 0.05 V off. The measured values were interpolated or scaled from other doses, and the other elements and quantities are unchecked at this one. Measured with Ta alone, in other stacks: about +0.1 V from a cap of unknown dose (Sato et al., VLSI Symposium 2008). No measured shift was compared for W.", "limits": "There is no silicon channel, gate metal or fixed charge, and the layer was put at the interface by hand. The potentials have no explicit long-range electrostatics. PET-MAD's energies favour large dipoles more than r²SCAN's do, so it probably exaggerates differences between layers. The slab's free faces can set its gap. The melt's height is fixed by an assumed volume for each oxide, which the added thickness mostly repeats.", "note": "This is one small glass. Its step scatters from glass to glass by 0.6 to 1.2 V, depending on the layer, so only the mean of many is a prediction. A state's shares are as the DFT code divides it among the atoms, and another division would give other shares.", "zero_of_the_shifts": "The blank only adds HfO₂ to HfO₂, which should shift nothing, yet its vacuum step lies 0.21 ± 0.05 V from that of the stack with no layer, for an unknown cause. So the zero of these shifts is unsure by about that much, and those from the blank were mostly more negative than the measured ones. This layer's mean shift is negative from the blank and positive from the stack with no layer, so the calculation doesn't show which way it moves a threshold.", "threshold_shift_of_all_cells_V": {"mean": -0.165, "standard_error": 0.078, "cells": 126, "mean_from_the_stack_with_no_layer": 0.047}, "r2SCAN": {"vacuum_step_hafnia_less_silica_eV": -1.089, "slab_gap_eV": 3.747, "highest_filled_state_shares": {"Si": 0.0, "O": 0.95, "Hf": 0.04, "W": 0.0, "Ta": 0.0}, "lowest_empty_state_shares": {"Si": 0.01, "O": 0.4, "Hf": 0.07, "W": 0.51, "Ta": 0.01}, "threshold_shift_V": -0.489, "largest_force_left_eV_per_angstrom": 0.36, "dopants": {"Ta": {"effective_coordination_number": 5.35, "oxygen_bond_angstrom": 1.952, "share_of_its_oxygens_on_Si": 0.5, "share_of_its_oxygens_on_Hf": 0.58}, "W": {"effective_coordination_number": 5.03, "oxygen_bond_angstrom": 1.876, "share_of_its_oxygens_on_Si": 0.25, "share_of_its_oxygens_on_Hf": 0.67}}, "Si_O_Si_bridges": 44, "oxygens_on_one_Si": 9, "O_O_bonds": 0}, "structure_from_the_learned_potentials": {"cell_angstrom": [10.5, 10.5, 28.0], "elements": "Si O O O O Si O Si O O O O O O O O Si O O O O Si Si O Si Si Si Si O O O O O O O O O Si O O O Si Si O O O Si O Si Si Si Si O O Si O O O O O O O Si Si O O Si Si O Si O O O O O O O Hf O O O O O O Hf Hf Hf Hf Hf Hf Hf O O Hf Hf Hf Hf Hf Hf Hf Hf Hf Hf O O O O O Hf O O O Hf O O Hf O O O O O O O O O O O O O Hf O O Hf O O O O O Hf O O O O O O W W O Ta O O O O Ta O O O O O", "tags": "000001100110010111111111100010001000000110111110011101001001010011111110221112121112121112222121111112212212211121221112221222122211222211122112111111111111111", "positions_angstrom": [[9.438, 1.567, 7.295], [3.667, 6.087, 7.454], [10.252, 8.343, 5.674], [7.912, 2.169, 7.448], [0.241, 3.894, 8.576], [2.086, 8.668, 13.232], [10.07, 7.894, 10.75], [0.986, 3.529, 7.203], [6.335, 0.138, 7.209], [6.239, 7.107, 12.226], [4.945, 0.771, 11.533], [3.45, 8.221, 8.978], [4.907, 9.695, 5.318], [1.788, 10.339, 9.488], [9.073, 8.654, 8.174], [4.009, 3.058, 17.511], [0.181, 6.717, 11.726], [7.39, 1.971, 11.174], [0.591, 5.474, 10.738], [7.299, 4.174, 12.608], [3.069, 9.291, 12.073], [6.123, 7.556, 10.669], [8.26, 3.276, 11.593], [9.67, 6.675, 15.501], [10.04, 4.898, 9.621], [6.342, 1.71, 7.564], [2.511, 9.424, 8.388], [1.383, 8.343, 5.878], [7.588, 8.795, 14.184], [2.467, 2.821, 7.325], [5.47, 8.047, 7.258], [5.261, 2.635, 6.748], [1.253, 2.292, 10.69], [9.355, 0.16, 6.514], [1.267, 4.969, 6.528], [10.402, 2.577, 6.439], [9.43, 6.233, 8.914], [3.481, 10.419, 5.729], [10.253, 1.352, 8.689], [10.35, 0.501, 11.285], [5.356, 6.622, 9.548], [2.72, 5.62, 6.208], [5.641, 3.96, 12.814], [8.775, 4.126, 10.314], [5.805, 1.828, 9.13], [5.356, 8.971, 10.704], [1.725, 0.639, 14.322], [7.583, 8.795, 5.929], [6.082, 9.27, 6.394], [5.803, 1.915, 10.748], [4.63, 9.728, 11.924], [9.059, 7.689, 9.473], [2.229, 6.995, 5.444], [1.284, 1.846, 13.339], [9.071, 9.065, 6.585], [2.196, 9.582, 5.159], [3.353, 0.38, 14.33], [1.453, 8.596, 7.484], [3.56, 4.339, 5.541], [7.591, 7.782, 10.088], [3.37, 10.364, 7.37], [1.366, 7.362, 12.608], [4.518, 7.212, 8.267], [3.714, 2.834, 6.228], [9.592, 2.838, 12.401], [6.221, 9.187, 16.822], [0.36, 1.9, 12.039], [6.302, 7.688, 13.796], [4.555, 5.178, 13.174], [0.683, 0.933, 9.926], [5.199, 3.297, 11.391], [3.457, 1.497, 5.298], [0.425, 9.783, 20.814], [3.929, 2.009, 21.023], [5.298, 7.714, 15.149], [2.208, 0.708, 18.571], [7.453, 0.846, 17.274], [7.428, 0.537, 22.403], [5.749, 3.331, 19.24], [7.424, 9.783, 20.816], [2.16, 3.676, 19.133], [3.484, 6.328, 17.817], [5.658, 0.556, 19.048], [5.676, 6.944, 22.834], [7.465, 4.822, 18.692], [3.927, 0.536, 22.402], [9.065, 2.304, 16.83], [7.29, 9.731, 18.597], [2.188, 7.247, 16.555], [2.176, 8.374, 21.299], [9.177, 3.128, 21.319], [9.175, 4.502, 22.788], [2.178, 1.687, 22.838], [9.488, 7.269, 17.442], [5.677, 8.374, 21.299], [0.53, 9.901, 18.662], [2.199, 2.175, 17.108], [5.744, 1.998, 17.665], [5.512, 7.154, 17.293], [4.05, 4.628, 18.766], [3.854, 9.919, 18.673], [7.426, 5.794, 22.413], [3.926, 5.794, 22.413], [3.746, 8.649, 16.98], [9.176, 6.943, 22.834], [5.675, 9.748, 22.766], [5.651, 8.482, 19.087], [2.174, 4.502, 22.788], [5.678, 3.126, 21.32], [5.358, 3.209, 14.225], [5.063, 5.149, 16.245], [1.018, 9.818, 13.664], [0.426, 5.793, 22.412], [4.215, 0.595, 16.861], [3.924, 4.534, 20.834], [0.427, 0.537, 22.402], [9.908, 0.852, 18.028], [8.817, 0.909, 15.192], [0.666, 8.572, 17.12], [0.425, 4.535, 20.832], [5.676, 4.502, 22.787], [7.427, 4.536, 20.833], [2.262, 8.713, 19.237], [0.427, 2.012, 21.023], [9.179, 9.746, 22.767], [2.175, 6.943, 22.832], [2.902, 3.198, 15.316], [3.927, 7.257, 21.017], [0.425, 7.257, 21.015], [9.177, 8.373, 21.299], [9.226, 5.872, 18.93], [9.12, 3.356, 19.084], [2.178, 3.126, 21.319], [9.177, 1.686, 22.841], [7.426, 7.257, 21.016], [7.428, 2.012, 21.024], [0.444, 3.204, 17.151], [5.7, 5.815, 18.908], [0.301, 4.515, 18.724], [5.679, 1.686, 22.841], [2.178, 9.749, 22.767], [0.799, 6.065, 17.524], [9.169, 8.704, 19.14], [3.922, 9.782, 20.814], [5.257, 9.171, 13.341], [4.005, 4.558, 14.931], [7.664, 10.068, 15.512], [7.304, 3.362, 17.234], [4.457, 9.686, 15.354], [7.105, 6.285, 14.357], [2.806, 8.374, 14.688], [7.466, 6.56, 17.32], [8.589, 9.093, 16.785], [8.792, 5.507, 14.401], [8.997, 3.884, 15.272], [9.629, 6.009, 12.758], [1.315, 0.926, 15.838], [2.686, 5.813, 15.151], [6.058, 0.346, 15.025]]}, "structure_after_r2SCAN": {"cell_angstrom": [10.5, 10.5, 28.0], "elements": "Si O O O O Si O Si O O O O O O O O Si O O O O Si Si O Si Si Si Si O O O O O O O O O Si O O O Si Si O O O Si O Si Si Si Si O O Si O O O O O O O Si Si O O Si Si O Si O O O O O O O Hf O O O O O O Hf Hf Hf Hf Hf Hf Hf O O Hf Hf Hf Hf Hf Hf Hf Hf Hf Hf O O O O O Hf O O O Hf O O Hf O O O O O O O O O O O O O Hf O O Hf O O O O O Hf O O O O O O W W O Ta O O O O Ta O O O O O", "tags": "000001100110010111111111100010001000000110111110011101001001010011111110221112121112121112222121111112212212211121221112221222122211222211122112111111111111111", "positions_angstrom": [[9.438, 1.567, 7.295], [3.667, 6.087, 7.454], [10.252, 8.343, 5.674], [7.912, 2.169, 7.448], [0.241, 3.894, 8.576], [2.278, 8.71, 13.11], [10.276, 7.99, 10.592], [0.986, 3.529, 7.203], [6.335, 0.138, 7.209], [6.245, 7.109, 12.137], [5.036, 0.808, 11.409], [3.45, 8.221, 8.978], [4.907, 9.695, 5.318], [1.798, 10.333, 9.482], [9.073, 8.654, 8.174], [4.364, 3.465, 16.94], [0.389, 6.813, 11.554], [7.528, 1.999, 11.149], [0.754, 5.533, 10.604], [7.52, 4.194, 12.648], [3.206, 9.346, 11.92], [6.202, 7.556, 10.586], [8.406, 3.295, 11.582], [9.994, 6.816, 15.23], [10.103, 4.933, 9.604], [6.342, 1.71, 7.564], [2.511, 9.424, 8.388], [1.383, 8.343, 5.878], [7.838, 8.895, 13.843], [2.467, 2.821, 7.325], [5.47, 8.047, 7.258], [5.261, 2.635, 6.748], [1.342, 2.288, 10.614], [9.355, 0.16, 6.514], [1.267, 4.969, 6.528], [10.402, 2.577, 6.439], [9.43, 6.233, 8.914], [3.481, 10.419, 5.729], [10.253, 1.352, 8.689], [10.414, 0.533, 11.284], [5.416, 6.615, 9.497], [2.72, 5.62, 6.208], [5.911, 3.921, 12.976], [8.852, 4.179, 10.317], [5.867, 1.924, 9.135], [5.487, 9.001, 10.53], [1.893, 0.682, 14.235], [7.583, 8.795, 5.929], [6.082, 9.27, 6.394], [5.932, 1.979, 10.752], [4.758, 9.764, 11.742], [9.14, 7.704, 9.455], [2.229, 6.995, 5.444], [1.437, 1.876, 13.258], [9.071, 9.065, 6.585], [2.196, 9.582, 5.159], [3.52, 0.465, 14.169], [1.453, 8.596, 7.484], [3.56, 4.339, 5.541], [7.715, 7.765, 10.149], [3.37, 10.364, 7.37], [1.573, 7.405, 12.46], [4.518, 7.212, 8.267], [3.714, 2.834, 6.228], [9.759, 2.896, 12.345], [6.604, 9.515, 16.45], [0.488, 1.926, 11.988], [6.532, 7.774, 13.628], [4.841, 5.142, 13.324], [0.71, 0.937, 9.901], [5.377, 3.286, 11.569], [3.457, 1.497, 5.298], [0.856, 10.096, 20.434], [4.36, 2.322, 20.642], [5.578, 7.892, 14.983], [2.584, 1.026, 18.295], [7.774, 1.152, 16.711], [7.859, 0.85, 22.023], [6.108, 3.627, 18.796], [7.855, 10.096, 20.436], [2.609, 3.936, 18.711], [3.909, 6.773, 17.709], [6.118, 0.944, 18.606], [6.107, 7.257, 22.454], [7.859, 5.116, 18.349], [4.358, 0.848, 22.022], [9.436, 2.505, 16.426], [7.758, 10.151, 18.199], [2.582, 7.598, 16.434], [2.607, 8.687, 20.919], [9.608, 3.44, 20.938], [9.606, 4.814, 22.408], [2.609, 2.0, 22.458], [9.855, 7.545, 17.134], [6.108, 8.687, 20.918], [0.897, 10.218, 18.299], [2.545, 2.449, 16.816], [6.138, 2.347, 17.157], [5.922, 7.474, 17.097], [4.506, 4.987, 18.378], [4.274, 10.295, 18.341], [7.857, 6.107, 22.033], [4.357, 6.107, 22.033], [4.145, 9.02, 16.711], [9.607, 7.256, 22.454], [6.106, 10.061, 22.386], [6.115, 8.868, 18.743], [2.605, 4.814, 22.407], [6.108, 3.439, 20.939], [5.77, 3.255, 14.457], [5.469, 5.417, 16.299], [1.208, 9.837, 13.605], [0.857, 6.106, 22.032], [4.59, 0.95, 16.518], [4.355, 4.847, 20.454], [0.858, 0.85, 22.022], [10.019, 1.046, 17.837], [9.209, 1.062, 14.736], [0.998, 8.87, 16.788], [0.856, 4.848, 20.452], [6.107, 4.815, 22.407], [7.858, 4.849, 20.452], [2.667, 9.018, 18.834], [0.858, 2.325, 20.643], [9.61, 10.059, 22.387], [2.606, 7.256, 22.452], [3.041, 3.304, 14.952], [4.358, 7.57, 20.637], [0.856, 7.57, 20.635], [9.608, 8.686, 20.919], [9.618, 6.136, 18.594], [9.524, 3.658, 18.792], [2.609, 3.439, 20.939], [9.608, 1.999, 22.46], [7.857, 7.57, 20.636], [7.859, 2.325, 20.644], [0.781, 3.41, 16.856], [6.144, 6.162, 18.742], [0.694, 4.779, 18.384], [6.11, 1.999, 22.461], [2.608, 10.062, 22.387], [1.187, 6.382, 17.28], [9.584, 8.976, 18.776], [4.353, 10.095, 20.434], [5.445, 9.264, 13.138], [4.294, 4.618, 15.06], [8.014, 10.264, 15.088], [7.777, 3.641, 16.889], [4.837, 9.917, 15.062], [7.349, 6.405, 14.204], [3.08, 8.398, 14.495], [7.848, 6.84, 17.02], [8.942, 9.349, 16.399], [9.047, 5.657, 14.189], [9.427, 4.008, 14.94], [9.76, 6.164, 12.524], [1.53, 1.039, 15.757], [3.063, 5.9, 15.293], [6.398, 0.525, 14.568]]}, "run_times": ["melt and quench of 2 cells with the learned potential PET-MAD, 64 runs (159 atoms): 2,509 to 5,052 s each on 4 vCPUs (AMD EPYC, Intel Xeon).", "r²SCAN relaxation, 128 runs (159 atoms): 104 to 680 s each on 16 vCPUs (AMD EPYC, Intel Xeon).", "HSE06 single point, 4 runs (159 atoms): 399 to 726 s each on 16 vCPUs (AMD EPYC)."]}